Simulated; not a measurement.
{"formula": "CuAlGeS4", "space_group": "I-4", "property": "point defect", "of": {"defect": "Si on Al's site"}, "method": {"name": "r²SCAN supercell at one k-point, searched from several starting structures in PBEsol, corrected for its size, and set against HSE06's band edges", "program": "VASP 6.6.1, with our DFT code for the band edges and the permittivity, and pydefect 0.10.1 for the correction"}, "notes": ["Charges from +1 to −3 were calculated, in a supercell of 56 atoms whose images lie 10.7 Å apart. There, at one mean-value k-point, away from Γ, VASP relaxed 17 defect structures with PBEsol, and then, with r²SCAN, the best at each charge that the defect held. A relaxation stops, often at its first step in the second functional, once it is predicted to gain under 4 meV more in the first or 8 meV in the second, and that gain is counted. One that runs out of steps may have up to 50 meV left. The size correction (after Kumagai and Oba) uses a static permittivity of 7.8 to 9.2 by axis.", "The remaining notes are on the crystal's structure and ground state.", "r²SCAN puts Cu's and Ag's filled d levels too high, so such a compound's gap is typically 0.6 to 1.1 eV too narrow, and can close."], "caution": "Some of these results are doubtful; see the notes after them.", "structure": {"cell": {"a": 5.338, "c": 10.031}, "sites": [["Cu", "2a", 0, 0, 0], ["Al", "2b", 0, 0, 0.5], ["Ge", "2c", 0, 0.5, 0.25], ["S", "8g", 0.2452, 0.2498, 0.3719]], "relaxed_in": "r²SCAN", "starting_structure": "a calculated one, made by putting other elements into a structure from the Materials Project or the Crystallography Open Database and relaxing it with the learned potential PET-OMat"}, "values": {"host_band_gap_eV": 2.97, "stable_charges": null, "transition_levels": [{"charges": "+1/0", "above_valence_band_eV": null, "below_conduction_band_eV": null}, {"charges": "0/-1", "above_valence_band_eV": null, "below_conduction_band_eV": null}, {"charges": "-1/-2", "above_valence_band_eV": 2.78, "below_conduction_band_eV": 0.19}, {"charges": "-2/-3", "above_valence_band_eV": 2.91, "below_conduction_band_eV": 0.06}], "formation_energy_with_fermi_level_at_valence_band_top_eV": {"+1": -0.77, "0": null, "-1": 3.75, "-2": 6.53, "-3": 9.44}, "formation_energy_with_fermi_level_in_mid_gap_eV": null, "growth_for_these_energies": {"favours_the_defect": "most", "chemical_potentials_from_elements_at_0_K_eV": {"Si": -1.07, "Al": -2.33}, "in_equilibrium_with": ["elemental Ge", "solid GeS₂ from the Materials Project", "solid SiS₂ from the Materials Project", "solid Cu₅Ge₂S₇ (structure by analogy)"]}, "unpaired_electrons": {"+1": 0, "0": 1, "-1": 0, "-2": 1, "-3": 0}}, "ground_state": {"method": "r²SCAN", "program": "our DFT code", "energy_above_hull_meV_per_atom": 0, "magnetic_order": "none"}, "notes_on_the_results": {"notes": ["Aligned by the mean electrostatic potential, HSE06's valence-band top lies 0.67 eV below r²SCAN's, and its conduction-band bottom 0.23 eV above r²SCAN's, whose gap is 2.08 eV with the supercell's settings. Unless it is said below, a deep level stays put while those edges move, so its depth changes by that edge's shift.", "The charges' crossing (+1/−1) lies 2.26 eV above the valence-band top.", "At a charge of +1, it has 4 S at 2.16 Å, where Al had 4 S at 2.27 Å. At a charge of −1, it has 4 S at 2.06 to 2.21 Å, where Al had 4 S at 2.27 Å. At a charge of −2, with one unpaired electron and 61% of the atoms' spin on one Ge and two S, it has 4 S at 2.08 to 2.21 Å, where Al had 4 S at 2.27 Å, and lies 0.3 Å off the site. At a charge of −3, it has 4 S at 2.04 to 2.21 Å, where Al had 4 S at 2.27 Å. At a charge of 0 the defect has the localised electron. 28% of its orbital is on one Ge, with 48% in all on four S nearby. The Ge's 4 bonds to S, of 2.23 to 2.31 Å, lengthen by between 0.09 and 0.22 Å.", "The following capture's numbers are only for information, and aren't settled, since the energy of one of its two charges isn't. At a charge of 0 the defect can capture a hole from the valence-band top, which frees 2.12 eV. The atoms then move, by 3.2 amu^½ Å in mass-weighted distance, and give 0.60 eV to phonons, so the emission peaks at 1.52 eV. Of that relaxation, 0.06 eV is the correction for the cell's size, mostly for the ions' polarisation beyond it. The motion and its forces are only those within the cell. By the forces that set off that motion, the phonons' mean energy is 34 meV, and so the Huang–Rhys factor is 17. That makes the band 0.34 eV wide at half its height in the cold, and 0.44 eV at 300 K. The two states' parabolas cross 0.96 eV up, which is the classical barrier to capture without light. Any error in HSE06's gap passes into these energies.", "That near the conduction-band bottom, and at so high a charge, (−1/−2) and (−2/−3) may not lie in the gap at all, given the error of the correction for the cell's size.", "At a charge of 0 the electron is loosely trapped. In our tests such ones came out up to 1.1 eV deeper than in HSE06, so that charge's energy and levels aren't settled. That charge may be the lowest in mid-gap, so the energy there isn't settled.", "These numbers aren't settled, and are only for information. The charges that came out stable are +1, 0, −1, −2 and −3. With the Fermi level at the valence-band top, the formation energy came out at 1.35 eV at a charge of 0. A localised carrier's energy is from an orbital of the distorted cell without it, and moves with its band edge from r²SCAN to HSE06. Counted from the valence-band top, the runs put the level (+1/0) at 2.12 eV and the level (0/−1) at 2.39 eV. In mid-gap the formation energy came out at 0.72 eV.", "With the Fermi level less than 0.77 eV above the valence-band top its energy is below zero, so it would form until it had pushed the Fermi level back.", "The level (−1/−2) lies inside r²SCAN's own conduction band, and would leave the gap if it moved with that edge to HSE06's. The level (−2/−3) lies inside r²SCAN's own conduction band, and would leave the gap if it moved with that edge to HSE06's. By this method, the last electron at a charge of −2 and −3 is bound hardly more deeply, if at all, than one that traps itself in the perfect crystal, which gains perhaps 0.16 eV with its self-interaction avoided. So it may belong or pass to the host, and those charges may not be stable. The charge −2 is stable by only 0.06 eV, which is within this method's error, so it may not be stable at all. Only the nearest neighbours are listed, so longer bonds may be left out. HSE06 often makes so wide a gap too narrow, by a few tenths of an eV or, in the widest, by over 2 eV, so levels may lie further from one edge or both than is given, and one just inside the true gap may be missed. The edges' error also passes into the formation energies of charged states, and of those with a shallow or localised carrier."], "on_the_method": {"known_error": "Twenty donors' levels were 0.15 eV from measured ones on average, but the seven deeper than 0.1 eV were 0.4 off and the worst 1.4; formation energies were 0.5 eV off for Schottky and Frenkel pairs, nearly all in halides, and a like calculation of neutral oxygen vacancies was 0.8 eV off."}}, "run_times": {"this_property": ["Our DFT code, r²SCAN single point (7 atoms, 75 k-points): 5 s on 4 vCPUs (AMD EPYC).", "Our DFT code, HSE06 single point with band energies (7 atoms, 75 k-points, bands at 5 k-points): 46 s on 16 vCPUs (AMD EPYC).", "Our DFT code, r²SCAN single point with band energies (7 atoms, 128 k-points, bands at 4 k-points): 8 s on 4 vCPUs (Intel Xeon).", "Our DFT code, r²SCAN DFPT Γ-point phonons, permittivity and Born charges with their ground state (7 atoms, 5×5×5 k-mesh, further k-points of its own for the field's response): 20 s on 16 vCPUs (AMD EPYC).", "pydefect, finite-size charge corrections, 22 runs: 2 to 3 s each on 4 vCPUs (AMD EPYC), summing to 56 s.", "Its runs, timed or not, include those on the perfect crystal, and any on an element, but not those behind its hull of competing phases."]}}